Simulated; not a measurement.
{"formula": "FeTe", "space_group": "P4/nmm", "property": "the elastic constants, and the bulk, shear and Young's moduli", "method": {"name": "small strains, starting from the crystal as relaxed in LDA", "program": "our DFT code", "run_in": "LDA", "as_run": ["Our DFT code strained the relaxed crystal, in LDA."], "by_quantity": ["bulk modulus: LDA, Hill's mean"], "in_general": "The cell is strained slightly along each independent direction, its atoms are relaxed, and the elastic constants are read from the stresses, in the ground state's own method and magnetic order. The moduli are Hill's means for a dense polycrystal at 0 K. They say how a perfect crystal gives at first, and nothing of when it yields or breaks. Our DFT code, VASP or ABINIT gives the forces and stresses, and our own scripts fit the constants to them. Outside our DFT code they also relax the atoms, and they correct VASP's stress for its cutoff.", "caveats": ["The ground state's runs didn't search the filling of the open d or f shell, so a state of lower energy, perhaps with a gap, may have been missed.", "Real crystals have extra Fe between the layers, as in Fe₁.₀₅Te. It is left out here."]}, "notes": ["Our DFT code strained the relaxed crystal, in LDA."], "values": {"bulk_modulus_in_GPa": 43, "shear_modulus_in_GPa": 27, "Young's_modulus_in_GPa": 68}, "structure": {"origin_choice": 2, "cell": {"a": 3.66, "c": 6.062}, "sites": [["Fe", "2a", 0.75, 0.25, 0], ["Te", "2c", 0.25, 0.25, 0.2713]], "relaxed_in": "LDA", "starting_structure": "a calculated one from the Materials Project"}, "notes_on_the_results": {"notes": ["Elastic constants in GPa (atoms relaxed under strains of about 2%, x along a and y in the plane of a and b, averaged over magnetic domains): C₁₁ = 109, C₁₂ = 36.9, C₁₃ = 20.6, C₃₃ = 48.6, C₄₄ = 19.0, C₆₆ = 46.6.", "A polycrystal, by Hill's mean: bulk modulus 43.0 GPa, shear modulus 27.3 GPa, Young's modulus 67.5 GPa, Poisson's ratio 0.24."]}, "run_times": {"this_calculation": ["Our DFT code, LDA relaxation in a fixed cell for the elastic constants, 7 runs (8 atoms, 1,859 k-points, spin-polarised): from 28 s (2 steps) to 4.4 min (6 steps) on 16 vCPUs, summing to 16 min."]}}